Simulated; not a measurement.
{"formula": "Ni4CuAl2", "space_group": "P2_1/m", "property": "Bader charges", "method": {"name": "r²SCAN, with Bader's analysis of the density", "program": "our DFT code", "known_error": "In our tests on over 100 crystals, our DFT code's and VASP's mean charges of an element differed by 0.01 e in the median, and by about 0.3 e at most, in perchlorates, where our DFT code's match a calculation with all the electrons."}, "notes": ["Sites are numbered by element in the order of the structure's list, and are given only where an element's atoms differ by 0.05 e or more.", "A Bader charge is not an oxidation state: in a salt it's usually smaller, and in an alloy it also counts how the atoms share the space.", "Our own script averages the atoms' charges, and gives any maximum of the density on a bond between two like atoms of a non-metal or metalloid to those atoms.", "Electrons between the atoms, as in an electride, count as an atom's unless the density has a maximum there."], "structure": {"cell": {"a": 4.4, "b": 4.087, "c": 9.055, "beta": 103.72}, "sites": [["Ni", "2e", 0.1029, 0.25, 0.3593], ["Ni", "2e", 0.3804, 0.25, 0.9297], ["Ni", "2e", 0.6647, 0.25, 0.5051], ["Ni", "2e", 0.8111, 0.25, 0.7879], ["Cu", "2e", 0.5171, 0.25, 0.2166], ["Al", "2e", 0.2327, 0.25, 0.6414], ["Al", "2e", 0.9418, 0.25, 0.0794]], "relaxed_in": "r²SCAN", "starting_structure": "a calculated one from the Alexandria database"}, "values": {"mean_charges_e": {"Ni": -0.83, "Cu": -0.5, "Al": 1.91}, "charges_of_unlike_sites_e": {"Ni1": -0.72, "Ni2": -0.93, "Ni3": -0.68, "Ni4": -1.0, "Al1": 1.94, "Al2": 1.89}, "mean_basin_volumes_Å3": {"Ni": 13.8, "Cu": 12.8, "Al": 5.6}}, "ground_state": {"method": "r²SCAN", "program": "our DFT code", "energy_above_hull_meV_per_atom": 72, "magnetic_order": "none"}, "run_times": {"this_property": ["Our DFT code, r²SCAN single point with Bader charges (14 atoms, 528 k-points): 44 s on 16 vCPUs (Intel Xeon)."]}}